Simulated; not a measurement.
{"formula": "BaSi(PO4)2", "space_group": "C2/m", "property": "doping limits", "method": {"name": "r²SCAN supercells of the charged native defects, at one k-point, corrected for their size, and set against HSE06's band edges", "program": "VASP 6.6.1, with our DFT code for the band edges and the permittivity, and pydefect 0.10.1 for the correction", "known_error": "Where two crystals' limits differed by 0.75 eV or more, the one with the lower value had reached the higher measured carrier density in 26 of 26 p-type pairs, mostly against three oxides, and 36 of 47 n-type ones, and in wide gaps the limits can be too hopeful by 0.7 eV or more."}, "notes": ["A limit is the Fermi level at which the first of these native defects costs nothing, and says nothing of whether a dopant dissolves or is shallow.", "The remaining notes are on the crystal's structure and ground state.", "The gap in r²SCAN is typically 20 to 30% too narrow, by our tests."], "caution": "Some of these results are doubtful; see the notes after them.", "values": {"host_band_gap_eV": 7.39, "p_type_limit_above_valence_band_eV": 0.7, "n_type_limit_below_conduction_band_eV": 2.64, "growth_for_these_limits": "the best for each doping", "are_only_lower_bounds": true}, "structure": {"cell": {"a": 7.902, "b": 4.974, "c": 7.658, "beta": 94.73}, "sites": [["Ba", "2a", 0, 0, 0], ["Si", "2c", 0, 0, 0.5], ["P", "4i", 0.3658, 0, 0.6909], ["O", "4i", 0.2171, 0, 0.5524], ["O", "4i", 0.3203, 0, 0.8793], ["O", "8j", 0.0233, 0.2478, 0.3348]], "relaxed_in": "r²SCAN", "starting_structure": "a calculated one from the Open Quantum Materials Database"}, "ground_state": {"method": "r²SCAN", "program": "our DFT code", "energy_above_hull_meV_per_atom": 0, "magnetic_order": "none"}, "notes_on_the_results": {"notes": ["The limits are from vacancies of Ba, Si, P and O; interstitial Ba, Si, P and O; the antisites O on Ba, O on Si, O on P, Ba on O, Si on O, P on O, P on Si and Si on P. Net charges are in brackets, with any spin. With its electrons paired, each is taken at its usual charges, or, if it has none, at growing charges of both signs, up to one that is too great for it, and beyond 4 only as far as its ions' full charges lead. Unpaired electrons are tried where one of those states has a level for them. A listed state needn't be the defect's stable one anywhere in the gap, and at a high charge may include carriers that the host traps beside it. The supercell has 96 atoms, and its images lie 10.5 Å apart. There, at one mean-value k-point, away from Γ, VASP relaxed 170 defect structures with PBEsol, and then, with r²SCAN, each defect's best at each charge that it held. A relaxation stops, often at its first step in the second functional, once it is predicted to gain under 4 meV more in the first or 8 meV in the second, and that gain is counted. One that runs out of steps may have up to 50 meV left. The size correction (after Kumagai and Oba) uses a static permittivity of 7.1 to 9.3 by axis.", "Aligned by the mean electrostatic potential, HSE06's valence-band top lies 0.87 eV below r²SCAN's, and its conduction-band bottom 0.32 eV above r²SCAN's, whose gap is 6.20 eV with the supercell's settings. The chemical potentials are bounded by the crystal's competing phases, calculated in our DFT code with r²SCAN at 0 K, and by O₂ at 1000 K and 1 bar, with free energies from CODATA and the NIST-JANAF tables. Any lower form of its own formula is ignored.", "p-type limit: 0.70 eV, counted from the valence-band top into the gap. With the Fermi level there, P on Si (+) and the O vacancy (2+) cost nothing. This is in the growth that favours p-type doping most, with chemical potentials, counted from the elements at 0 K, of −7.70 eV for Ba, −6.92 eV for Si, −5.27 eV for P and −1.10 eV for O, in equilibrium with O₂ gas at 1000 K and 1 bar and solid Si₅O(PO₄)₆ from the Materials Project.", "In that growth, with the Fermi level at the valence-band top, the formation energies, in the order in which the donors would pin it, are −0.70 eV for P on Si (+), −1.41 eV for the O vacancy (2+), −0.86 eV for interstitial Si (4+), 0.83 eV for Ba on O (4+), 0.69 eV for interstitial Ba (2+), 2.70 eV for Si on O (5+, spin 1/2), 1.85 eV for interstitial P (3+), 2.42 eV for interstitial Si (3+, spin 1/2), 3.51 eV for Si on O (4+), 3.02 eV for Ba on O (3+, spin 1/2), 5.17 eV for P on O (5+), 5.46 eV for P on O (4+, spin 1/2), 4.26 eV for P on O (3+), 1.54 eV for the O vacancy (+, spin 1/2), 5.87 eV for Si on O (3+, spin 1/2), 3.98 eV for interstitial P (2+, spin 1/2), 4.37 eV for Ba on O (2+), 6.15 eV for P on O (2+, spin 1/2), 7.43 eV for Si on O (2+), 8.21 eV for O on P (2+, spin 3/2), 6.75 eV for interstitial Ba (+, spin 1/2), 7.92 eV for P on O (+), 9.10 eV for O on P (+, spin 1), 9.86 eV for Ba on O (+, spin 1/2), 9.94 eV for O on Si (+, spin 1/2) and 10.77 eV for Si on O (+, spin 1/2). Where a defect costs more at a greater charge, by these energies it never takes that charge with the Fermi level in the gap. For Si on O (6+) there is only a rough estimate from PBEsol, by which it would pin the Fermi level later. P on Si (+) has 6 O at 1.68 to 1.72 Å, where Si had 6 O at 1.73 to 1.79 Å.", "n-type limit: 2.64 eV, counted from the conduction-band bottom into the gap. With the Fermi level there, the Ba vacancy (2−) costs nothing. This is in the growth that favours n-type doping most, with chemical potentials, counted from the elements at 0 K, of −4.99 eV for Ba, −2.43 eV for Si, 0.00 eV for P and −3.32 eV for O, in equilibrium with elemental P, solid SiO₂ from the Materials Project and solid Ba₂P₂O₇ from the Materials Project.", "In that growth, with the Fermi level at the conduction-band bottom, the formation energies, in the order in which the acceptors would pin it, are −5.29 eV for the Ba vacancy (2−), −2.15 eV for Si on P (−), −5.24 eV for the Si vacancy (4−), −2.59 eV for interstitial O (2−), −5.08 eV for O on Ba (4−), −2.44 eV for O on Ba (3−, spin 1/2), −1.35 eV for the Si vacancy (3−, spin 1/2), −0.10 eV for P on O (−), −0.49 eV for the P vacancy (5−), 0.67 eV for O on P (6−, spin 1/2), 0.51 eV for O on Si (4−), 1.12 eV for O on P (7−), 1.01 eV for the P vacancy (4−, spin 1/2), 0.61 eV for O on Ba (2−), 0.99 eV for P on O (3−), 3.17 eV for O on P (5−), 2.55 eV for O on Si (3−, spin 1/2), 1.74 eV for P on O (2−, spin 1/2), 4.38 eV for O on P (4−, spin 1/2), 5.40 eV for Si on O (4−), 1.47 eV for interstitial O (−, spin 1/2), 1.51 eV for the Ba vacancy (−, spin 1/2), 5.22 eV for Si on O (3−, spin 1/2), 8.72 eV for Ba on O (5−, spin 1/2), 7.66 eV for Ba on O (4−), 4.06 eV for Si on O (2−), 6.18 eV for O on P (3−), 7.82 eV for Ba on O (3−, spin 1/2), 6.95 eV for O on Si (2−), 7.38 eV for Ba on O (2−), 9.02 eV for O on P (2−, spin 1/2), 4.96 eV for O on Ba (−, spin 1/2), 5.52 eV for Si on O (−, spin 1/2), 8.35 eV for Ba on O (−, spin 1/2), 11.82 eV for O on Si (−, spin 1/2) and 12.72 eV for O on P (−, spin 1). Where a defect costs more at a greater charge, by these energies it never takes that charge with the Fermi level in the gap. For O on Si (6−), a lower form of O on Si (3−, spin 1/2), O on Si (5−) and Si on O (5−) there is only a rough estimate from PBEsol, by which each would pin the Fermi level later. Around the Ba vacancy (2−), its 10 nearest O (at first 2.77 to 2.97 Å away) move by up to 0.2 Å outwards.", "HSE06 often falls short in a gap this wide. DD-RSH-CAM, a hybrid whose exact exchange follows the crystal's screening in r²SCAN, puts the band edges 9.9 eV apart, by our DFT code and without spin–orbit coupling. In oxides that is often 0.5 eV or more too wide. With its edges in place of HSE06's, the same defects would give a p-type limit of 2.49 eV and an n-type limit of 3.37 eV. That can't be trusted across so large a difference, but the limits from HSE06 are probably too hopeful.", "Interstitial P (5+), interstitial P (4+), O on Ba (2+), O on Ba (+), O on Si (2+), O on P (3+), P on O (7+) and P on O (6+) are left out, since each doesn't hold that charge here, and takes electrons from the valence band or from distant atoms. Whether a defect holds a charge was tested only in PBEsol or r²SCAN, so a state that is left out might be held with the Fermi level between r²SCAN's band edge and HSE06's. The p-type limit lies beyond r²SCAN's own band edge, so such a state could pin the Fermi level sooner. A hole or an electron in a wide orbital that is made of a band's own states is taken to move with that band's edge from r²SCAN to HSE06. The formation energies above include that change, which is 0.87 eV for the Ba vacancy (−, spin 1/2)."]}, "run_times": {"this_property": ["Our DFT code, r²SCAN single point (12 atoms, 64 k-points): 7 s on 4 vCPUs (AMD EPYC).", "Our DFT code, HSE06 single point with band energies (12 atoms, 36 k-points, bands at 2 k-points): 30 s on 16 vCPUs (AMD EPYC).", "Our DFT code, r²SCAN single point with band energies (12 atoms, 147 k-points, bands at 4 k-points): 12 s on 4 vCPUs (AMD EPYC).", "Our DFT code, r²SCAN DFPT Γ-point phonons, permittivity and Born charges with their ground state (12 atoms, 64 k-points, further k-points of its own for the field's response): 18 s on 16 vCPUs (AMD EPYC).", "pydefect, finite-size charge corrections, 237 runs: 2 to 4 s each on 4 vCPUs, summing to 10 min.", "Our DFT code, r²SCAN DFPT permittivity and Born charges with their ground state (12 atoms, 64 k-points, further k-points of its own for the field's response): 9 s on 16 vCPUs (AMD EPYC).", "Our DFT code, RPA@r²SCAN dielectric matrix at one q-point with its ground state (12 atoms, 3 k-points, 1,346 empty bands, 150 eV screening cutoff): 17 s on 16 vCPUs (AMD EPYC).", "Our DFT code, DD-RSH-CAM single point (12 atoms, 36 k-points): 27 s on 16 vCPUs (AMD EPYC).", "Our DFT code, DD-RSH-CAM's screened stand-in single point with band energies (12 atoms, 36 k-points, bands at 2 k-points): 41 s on 16 vCPUs (AMD EPYC).", "Its runs, timed or not, include those on the perfect crystal, and any on an element, but not those behind its hull of competing phases."]}}